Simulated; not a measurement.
{"formula": "ScPdAgGa", "space_group": "F-43m", "property": "orbital make-up of the electronic states", "method": {"name": "r²SCAN, with Löwdin's projections of the states", "program": "our DFT code", "known_error": "In our tests on 61 crystals, our DFT code and VASP agreed within 0.05 eV on a centre and 1 point on a share nine times in ten, but another choice of orbitals often changes a share by 10 to 60% of itself, and typically moves a centre by 0.1 eV, or by 0.3 for an early metal's d and 0.7 for a metal's p."}, "notes": ["Our DFT code projects the states on free atoms' orbitals, made orthogonal by Löwdin's method, and our own script averages over energy, so counts and shares are approximate.", "A shell's centre is the mean energy of the middle 80% of its filled states, over all its element's atoms, and its marks are the means around their 10% and 90% points. Its count includes its share of the bonds, so a formally empty shell has one too.", "Energies are from the Fermi level, and states are counted down to −12 eV, or −17 for Sc 3d, Ga 4s and Ga 4p. A shell may have gaps between its marks, so its centre is a mean and needn't be a level. Weight in a distant band can pull a mark far out, and the centre too.", "Densities of states are of both spins, and are converged to about 5%, except beside narrow peaks and in dips. Those at the Fermi level are averaged over about 0.1 eV, so beside a steep edge they take in its tail.", "The rest of the states lies in shells that aren't named, such as most elements' outer s, or in no orbital, as between the atoms. Most metals' empty p shells aren't projected on, so their neighbours' counts and shares take in part of that weight.", "The d shell of Sc is wide enough to take in part of the neighbours' states, so its weight in the filled states and at the Fermi level can be too high."], "values": {"filled_shells": {"Sc 3d": {"electrons_per_atom": 1.8, "centre_eV": -2.45, "lower_mark_eV": -6.2, "upper_mark_eV": -0.3}, "Pd 4d": {"electrons_per_atom": 9.3, "centre_eV": -3.39, "lower_mark_eV": -4.7, "upper_mark_eV": -2.2}, "Ag 4d": {"electrons_per_atom": 9.7, "centre_eV": -5.68, "lower_mark_eV": -6.2, "upper_mark_eV": -4.4}, "Ga 4s": {"electrons_per_atom": 1.3, "centre_eV": -6.84, "lower_mark_eV": -8.5, "upper_mark_eV": -1.9}, "Ga 4p": {"electrons_per_atom": 2.7, "centre_eV": -2.89, "lower_mark_eV": -6.0, "upper_mark_eV": -0.5}}, "states_at_the_fermi_level_per_eV_per_atom": 0.48, "mean_states_per_eV_per_atom_in_ranges_from_the_fermi_level": {"−1.5 to 0 eV": 0.49, "−0.3 to 0 eV": 0.45, "0 to 0.3 eV": 0.51, "0 to 1.5 eV": 0.36}, "shares_at_the_fermi_level_percent": {"Sc 3d": 44, "Ga 4p": 27, "Pd 4d": 13, "Ag 4d": 5, "Ga 4s": 2, "the rest": 10}, "states_at_the_fermi_level_per_eV_per_atom_of_its_element": {"Sc 3d": 0.84, "Pd 4d": 0.24, "Ag 4d": 0.09, "Ga 4s": 0.035, "Ga 4p": 0.53}}, "structure": {"cell": {"a": 6.44}, "sites": [["Sc", "4a", 0, 0, 0], ["Pd", "4c", 0.25, 0.25, 0.25], ["Ag", "4d", 0.75, 0.75, 0.75], ["Ga", "4b", 0.5, 0.5, 0.5]], "relaxed_in": "r²SCAN", "starting_structure": "a calculated one from the Open Quantum Materials Database"}, "ground_state": {"method": "r²SCAN", "program": "our DFT code", "energy_above_hull_meV_per_atom": 100, "magnetic_order": "none"}, "notes_on_the_results": {"notes": ["Within 1.5 eV of the Fermi level the density of states, per eV and atom and averaged over about 0.1 eV, is highest (0.56) at −1.15 eV. It stays above half of that from −1.78 to +0.68 eV, which reaches beyond those 1.5 eV. Within 1.5 eV of the Fermi level it is lowest (0.23) at +0.95 eV."]}, "run_times": {"this_property": ["Our DFT code, r²SCAN single point with density of states (4 atoms, 10×10×10 k-mesh, 18×18×18 k-mesh for the density of states): 25 s on 4 vCPUs (Intel Xeon)."]}}